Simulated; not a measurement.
{"molecule": "SbOCl", "what": "The cross section and rate for the ionisation of chlorooxoantimony by electrons, with its polarisability, in the gas", "formula": "ClOSb", "about": "Each species is calculated as one molecule in vacuum, in its lowest form found. Molecules are chosen to fill series, and some have never been made.", "series": ["The ions of MOCl, in the gas", "The ions of Sb(O)X, in the gas", "The ions of SbOₙCl, in the gas", "The ions of SbOClₙ, in the gas"], "method": {"structure": "The lowest form found of the neutral, a singlet, from starts that the learned potential OrbMol-v2 proposed. It was relaxed in ωB97X-D3(BJ), in PySCF.", "cross_section": "The binary-encounter-Bethe (BEB) model of Kim and Rudd (Phys. Rev. A 50, 3954), a formula with no fitted constant, on the binding and kinetic energies of Hartree–Fock orbitals from PySCF 2.15.1. Those are in def2-TZVP. The level with the largest share (58%) of the orbital that ωB97X-D3(BJ)'s ion lacks is moved to ωB97M-V's vertical ionisation energy, as is any that lies above that, and the others keep Hartree–Fock's energies, which are often too deep. The rates depend strongly on those levels, so they're rougher than the peak. It's the total over all the ions that a collision gives, but leaves out excitation followed by autoionisation. Orbitals of like energies are listed together. Atoms beyond Ne have that basis uncontracted, and SBKJC core potentials, after Huo and Kim (Chem. Phys. Lett. 319, 576). Ionisation from those cores is left out.", "on_G₀W₀'s_levels": "The same sum, on ωB97X-D3(BJ)'s orbitals in that basis, with their binding energies from PySCF's G₀W₀ (density-fitted, by analytic continuation), and with no level moved. Each estimates a band of the photoelectron spectrum, without spin–orbit coupling, though beyond about 20 eV a real band often breaks up into satellites. Levels that DFT puts deeper than 40 eV only keep DFT's energies, and are marked so. A level's make-up is Löwdin's, in the free atoms' orbitals.", "dipole_and_polarisability": "ωB97M-V without its VV10 term, in PySCF, with all electrons in x2c-TZVPPall and diffuse functions. The polarisability is the electronic part alone, from the dipole in small static fields."}, "checks_against_measurements": ["On 13 measured peak cross sections of main-group molecules (etchants, CO2 and halides of Si, Ga, Ge and Sn), BEB on Hartree–Fock's levels is off by a mean of 1.54 Å² (20.6%), and it misses the limits that were set beforehand (20% in values, 50% in their differences, and 85% of those with the right sign). Its mean signed error is -9.8%, and its largest is 3.71 Å². Its differences between related molecules are 38% off, and 10 of the 11 that are clearly not zero have the right sign. On those 13, BEB on G₀W₀'s levels is off by 22.7%, and misses the limits too. On 7 more (alcohols, oxides of nitrogen and C2H2), which are too few to judge, the two are off by 12.5% and 20.6%, or 16.1% and 19.5% with a rough value for SiMe4.", "The rates, and the cross sections away from the peak, aren't checked.", "On 240 measured photoelectron bands up to 20 eV, of 50 small closed-shell molecules with no metal (matched in order), G₀W₀ is off by a mean of 0.24 eV (1.6%) and at most 1.0 eV, which passes the limit of 3% that was set beforehand. On 58 measured first bands of closed shells, many with heavy atoms, G₀W₀ is off by a mean of 0.15 eV (1.3%) and at most 0.5 eV, which passes the limit of 3% that was set beforehand. Radicals' aren't checked.", "On 16 measured polarisabilities (of hydrides, halides, three metallocenes and OsO4), ωB97M-V is off by a mean of 0.31 Å³ (3.6%), which passes the limit of 6% that was set beforehand, as do its trends. It had no case like this one, so this counts as unchecked."], "vertical_ionisation_energy_eV": {"ωB97M-V": 10.26, "PBE0-D3(BJ)": 10.17, "r²SCAN-D4": 10.2, "B2GP-PLYP-D3(BJ)": 10.53, "CCSD(T)": 10.45}, "Hartree–Fock_orbitals_[binding_eV,kinetic_eV,electrons]": [[11.3, 33.3, 2, "moved to the ionisation energy"], [11.9, 43.0, 2], [12.4, 41.2, 2], [13.3, 23.6, 2], [13.7, 32.5, 2], [14.5, 36.5, 2], [19.0, 23.1, 2], [29.7, 15.0, 2], [33.8, 70.9, 2], [559.0, 794.7, 2]], "BEB_cross_section_Å²": {"12 eV": 0.223, "15 eV": 1.21, "20 eV": 3.23, "30 eV": 5.91, "50 eV": 8.04, "70 eV": 8.46, "100 eV": 8.18, "200 eV": 6.43, "500 eV": 3.74, "1000 eV": 2.25}, "its_peak": {"eV": 72, "Å²": 8.46}, "BEB_rate_coefficient_for_Maxwellian_electrons_m³_per_s": {"kT = 2 eV": {"value": 1.8e-16, "with_the_methods'_highest_and_lowest_ionisation_energies": [1.6e-16, 1.8e-16]}, "kT = 3 eV": {"value": 1.6e-15, "with_the_methods'_highest_and_lowest_ionisation_energies": [1.5e-15, 1.6e-15]}, "kT = 5 eV": {"value": 1.1e-14, "with_the_methods'_highest_and_lowest_ionisation_energies": [1.1e-14, 1.1e-14]}, "kT = 10 eV": {"value": 5.9e-14, "with_the_methods'_highest_and_lowest_ionisation_energies": [5.8e-14, 6e-14]}}, "on_G₀W₀'s_levels": {"G₀W₀_levels_[binding_eV,kinetic_eV,electrons,make-up]": [[10.5, 44.7, 2, "57% O 2p, 21% Cl 3p"], [11.2, 42.4, 2, "58% O 2p, 32% Cl 3p"], [11.3, 40.3, 2, "45% Cl 3p, 43% O 2p"], [12.5, 25.2, 2, "62% Cl 3p, 20% Sb 5p"], [12.6, 30.6, 2, "51% Cl 3p, 28% O 2p"], [13.4, 32.8, 2, "43% Cl 3p, 31% O 2p"], [17.5, 22.6, 2, "53% Sb 5s"], [25.1, 16.2, 2, "85% Cl 3s"], [28.2, 69.3, 2, "76% O 2s"], [522.7, 794.0, 2, "100% O 1s", "DFT's"]], "BEB_cross_section_Å²": {"12 eV": 0.269, "15 eV": 1.59, "20 eV": 3.82, "30 eV": 6.73, "50 eV": 8.98, "70 eV": 9.37, "100 eV": 9.01, "200 eV": 7.03, "500 eV": 4.06, "1000 eV": 2.44}, "its_peak": {"eV": 70, "Å²": 9.37}, "BEB_rate_coefficient_for_Maxwellian_electrons_m³_per_s": {"kT = 2 eV": 2.2e-16, "kT = 3 eV": 1.9e-15, "kT = 5 eV": 1.3e-14, "kT = 10 eV": 6.8e-14}, "agreement": "Its first level, at 10.50 eV, is 2% above ωB97M-V's vertical ionisation energy. Its peak is 11% above that on Hartree–Fock's levels, and its rate at kT = 3 eV is 21% above theirs."}, "in_ωB97M-V": {"dipole_moment_D": 3.89, "mean_polarisability_Å³": 8.25}, "atoms_in_ωB97X-D3(BJ)_Å": "Sb 0.000 0.000 0.000; O -1.630 -0.665 0.289; Cl 1.010 -1.560 -1.426", "run_times": ["ωB97X-D3(BJ) relaxations of a neutral species, with its vibrations, and its single points in four functionals and with spin–orbit coupling, and its ions at that structure, its Hartree–Fock orbitals and its dipole in small fields, in PySCF (3 atoms): 137 s on 4 vCPUs (AMD EPYC).", "ωB97X-D3(BJ) single points of a neutral and its cation, with the neutral's Hartree–Fock orbitals and G0W0 levels, in PySCF (3 atoms): 25 s on 4 vCPUs (AMD EPYC)."]}